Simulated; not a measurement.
{"formula": "BaIn2Ge2", "space_group": "P-3m1", "property": "optical response and colour of a metal", "method": {"name": "r²SCAN", "program": "dft", "known_error": "In our tests on 21 metals, its reflectance near 633 nm missed the measured one by 4 percentage points in the median, but by 19 to 28 in copper, TiN and AuAl₂, and in an earlier test by 38 in VN."}, "notes": ["The spectrum is that of independent particles, without local fields or spin–orbit coupling. The free electrons' damping isn't calculated, but taken as 0.1 eV. The transitions between bands are smeared by 0.1 eV, and their lifetimes, which would smooth peaks and dips, are left out.", "A reflectance is a flat surface's at normal incidence, and the colour is that of its mirror reflection in daylight. They and ε are means over polarisations. The film is free-standing and has that mean ε, and the sunlight is AM1.5G. The sphere is far smaller than the wavelength, and a value for a range is a mean over photon energy. The dip is the lowest clear local minimum from 390 to 750 nm, and its place is only rough.", "The lowest plasmon is taken as the first energy at which ε₁ rises through zero with an ε₂ under 2, or under 5 if that zero is sharp. The strongest peak of energy loss can lie far higher. Over 8 eV ε₁ often grazes zero, so the plasmon can be many eV wide, and another zero could have counted. Its energy hasn't been tested against measurement."], "structure": {"cell": {"a": 4.559, "c": 7.921}, "sites": [["Ba", "1a", 0, 0, 0], ["In", "2d", "1/3", "2/3", 0.3674], ["Ge", "2d", "1/3", "2/3", 0.7346]], "relaxed_in": "r²SCAN", "starting_structure": "a calculated one from the Alexandria database"}, "values": {"unscreened_plasma_energy_of_free_electrons_eV": 1.69, "least_unscreened_plasma_energy_over_polarisations_eV": 1.13, "polarisation_of_plasmon_and_onset": "across c", "lowest_plasmon_eV": 11.76, "interband_onset_eV": null, "reflectance_percent": {"450 nm": 55, "550 nm": 48, "633 nm": 46, "650 nm": 46}, "permittivity_at_633_nm": {"ε1": 13, "ε2": 17}, "dip_in_reflectance": {"wavelength_nm": 580, "reflectance_percent": 46}, "interband_ε2": {"0.5 eV": 7.9, "0.75 eV": 3.3, "1 eV": 3.8, "1.25 eV": 16, "1.5 eV": 24, "2 eV": 17, "3 eV": 20, "5 eV": 7.2}, "colour_CIELAB": {"L*": 75, "a*": -1, "b*": -6, "C*": 6}, "sunlight_absorbed_by_an_opaque_piece_percent": 52, "daylight_through_a_10_nm_film_percent": 21, "width_of_hyperbolic_range_eV": 0.0, "absorption_of_a_small_sphere_in_water_um2_per_um3": {"400 to 700 nm": 9.2, "700 to 1350 nm": 2.7}, "mean_interband_ε2_from_800_to_2500_nm": 10}, "ground_state": {"method": "r²SCAN", "program": "dft", "energy_above_hull_meV_per_atom": 0, "magnetic_order": "none"}, "notes_on_the_results": {"notes": ["The free electrons' plasma energy is 1.69 eV (1.9 across c and 1.1 along c). The plasmon is given for light polarised across c, where the crystal conducts best. That polarisation's ε₁ first rises through zero at 0.49 eV, but with an ε₂ of 13 that is too damped to count as a plasmon. The lowest zero that is sharp, or has little loss, is the plasmon at 11.76 eV.", "Up to 8 eV, the mean ε₂ of the transitions between bands has local peaks of 24 at 1.5 eV and 27 at 2.6 eV. For light polarised across c, the ε₂ of the transitions between bands is already over 1 at 0.3 eV, the lowest energy that is looked at, so no onset is given. A clear window, in which it stays under 1 just above the plasmon, is looked for only where the plasmon lies under 5 eV.", "The absorption of a small sphere of it in water has no strong, clear peak between 0.5 and 5 eV, but rises to 72 μm² per μm³ by 5 eV. The sphere's plasmon needs ε₁ near −3.5 and a small ε₂.", "From 2.80 eV to 4.10 eV, ε₁ is negative for one polarisation and positive for another, and that is the widest of several such stretches. But to count as hyperbolic it has to be larger in size than ε₂ in both, and no such range is 0.05 eV wide. Within that stretch it comes nearest at 3.29 eV, where ε is −5.6 + 20i across c and 4.5 + 16i along c."]}, "run_times": {"this_property": ["r²SCAN single point with independent-particle optics (5 atoms, 450 k-points, 45 empty bands): 7.0 min on 4 vCPUs (AMD EPYC)."]}}